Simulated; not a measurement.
{"material": "amorphous Ge₃₉Te₆₁", "family": "infrared chalcogenide glasses", "design": {"base": "Te", "second": "Ge", "second_percent": 39, "third": null, "third_percent": 0, "fourth": null, "fourth_percent": 0}, "nominal_atomic_percent": {"Ge": 39.0, "Te": 61.0}, "method": "A learned potential (a NEP) cooled 6 melts of about 100 atoms (starting temperature 1200 K) at 0.7 to 2.1 K/ps, under 0.3 GPa, and another, PET-MAD, annealed them. r²SCAN+rVV10 then relaxed each glass's atoms and volume at 0 K. The melts were cooled under a load, which was chosen to bring six trial glasses near their measured densities. So fast a quench leaves more disorder than a real glass has, and the composition may really crystallise or unmix. The cells were relaxed in r²SCAN+rVV10 at one k-point, without spin, first by VASP and then more tightly by our DFT code, which moved a cell's atoms by up to 0.89 Å. The density, the neighbours, the spectrum and HSE06's levels are our DFT code's, of the cells as it left them. The moduli, the formation energy and any dielectric constant are VASP's, of the cells as VASP had left them. A cell counts as relaxed if no force is over 0.15 eV/Å. A learned potential proposes how the ions follow a strain or a field, and directions in which it slides are pinned. That can leave one cell's modulus a fifth too high. The moduli are Voigt's averages, an upper bound. Neighbours are counted within 0.4 Å of the sum of their covalent radii but not across four-membered rings, and their means are over the atoms. The mean bond length averages each kind of bond's median. The formation energy is from the elements' crystals and molecules, whose runs had their own cutoff and k-meshes, with no correction. The electrons' responses are plain r²SCAN's. The spectrum is our DFT code's, of independent electrons on a 2×2×2 mesh, with the empty bands raised by HSE06's shift. Tauc's line is fitted where α is 100,000 to 400,000 per cm. The index is at 1550 nm, from that spectrum alone. The index leaves out the defects' absorption, below the Tauc gap or under 0.25 eV in r²SCAN. A nearly gapless cell's index can be a fifth from the others'. The gap between a cell's HSE06 levels is left out where its gap at Γ in r²SCAN+rVV10 is under 0.25 eV, as such a cell may have a lower state with spin. In plain r²SCAN the mean gap of the cells whose HSE06 gaps are given is 0.43 eV at Γ, but 0.25 eV on the spectrum's mesh, so a gap at Γ can overstate a cell's band gap.", "check_against_measurements": {"summary": "Against measurements on chalcogenide films and glasses, this method's mean error, and its root-mean-square error in a change, were: density 3% low and 4% (32 cases, and 1 with no value); Young's modulus 14% low and 20% (32 cases); index 7% high and 11% (18 cases); dielectric constant κ 4% high and 24% (8 cases, and 2 with no value); Tauc gap 22% low and 29% (27 cases). Over amorphous materials of all sorts, they were 1% high and 2% for 50 bond lengths, and 1% high and 13% for 53 coordination numbers. Between like materials the Tauc gap did no better than predicting no change. There were too few cases to judge dielectric constant κ. No formation energy or thermal conductivity was compared. The check didn't have our DFT code's relaxation, spectra and levels, so the errors with those are untested.", "properties": {"density": {"bar": "met", "least_change_taken_as_resolved": "10%"}, "Young's modulus": {"bar": "missed, with an error in a change of 20%, against a bar of 13% and 44% for predicting no change", "least_change_taken_as_resolved": "22%"}, "refractive index": {"bar": "missed, with an error in a change of 11%, against a bar of 3.5% and 22% for predicting no change", "least_change_taken_as_resolved": "13%"}, "mean bond length": {"bar": "missed, with an error in a change of 2.7% among films, against a bar of 2% and 22% for predicting no change", "least_change_taken_as_resolved": "4%"}, "mean coordination number": {"bar": "missed, with an error in a change of 13% (15% among films), against a bar of 10% and 69% for predicting no change", "least_change_taken_as_resolved": "17%"}}, "failed": {"Tauc gap, between like materials": "an error in a change of 29%, against a bar of 9% and 24% for predicting no change"}}, "density_g_per_cm3": {"mean": 5.53, "standard_error": 0.025, "cells": 6}, "youngs_modulus_gpa": null, "refractive_index": {"mean": 4.599, "standard_error": 0.09, "cells": 6}, "tauc_gap_ev": {"mean": 0.351, "standard_error": 0.045, "cells": 6}, "mean_coordination": {"mean": 2.823, "standard_error": 0.022, "cells": 6}, "mean_bond_length_angstrom": {"mean": 2.706, "standard_error": 0.01, "cells": 6}, "formation_energy_ev_per_atom": {"mean": 0.058, "standard_error": 0.002, "cells": 6}, "reuss_lower_bound_on_youngs_modulus_gpa": null, "neighbours": {"Ge": {"Ge": {"number": 0.282, "median_distance_angstrom": 2.548}, "Te": {"number": 3.214, "median_distance_angstrom": 2.699}}, "Te": {"Ge": {"number": 2.055, "median_distance_angstrom": 2.699}, "Te": {"number": 0.339, "median_distance_angstrom": 2.873}}}, "spectrum": {"note": "Near and below the gap it includes the defect states that so fast a quench leaves. There one cell's transition can dominate, and so coarse a mesh can exaggerate it. Points that those lowest transitions dominate are left out.", "photon_energy_ev": [0.9, 1.4, 1.9, 2.4, 2.9, 3.4], "epsilon_2": [9.279, 13.286, 14.358, 14.999, 15.563, 15.519]}, "each_cells_hse06_gap_between_levels_at_gamma_ev": [0.639, 0.658, 0.692, null, null, null], "hse06_shift_of_the_spectrum_ev": 0.248, "each_cells_refractive_index": [4.53, 4.723, 4.837, 4.245, 4.485, 4.788], "notes_on_the_results": {"why_null": "Values of youngs_modulus_gpa and reuss_lower_bound_on_youngs_modulus_gpa that aren't known to be sound are left out.", "remarks": ["4 of the 6 melts showed Bragg peaks at first, and ended amorphous only when cooled again, faster.", "Cell 1 gave no response to a field. As VASP had left it, its gap in r²SCAN is under 0.25 eV on the spectrum's finer mesh, which is too narrow for a finite field, and its response is left out.", "Cell 2 gave no response to a field. As VASP had left it, its ε∞ was very uneven or far too large, as a level in the gap can make it, and is left out.", "Cell 4 gave no response to a field. As VASP had left it, its gap in r²SCAN is under 0.25 eV, which is too narrow for a finite field.", "HSE06's highest filled and lowest empty levels at Γ may be a defect's.", "HSE06's shift is how much further apart it puts the six levels on each side of the gap, on average, than r²SCAN does.", "Tauc's line is fitted to the cells' mean r²SCAN spectrum of independent electrons, raised by HSE06's shift, where α is 100,000 to 400,000 cm⁻¹.", "The cells that have a spectrum have a mean density of 5.530 g/cm³.", "These cells' mean spectrum absorbs at the index's wavelength (α is about 80,000 cm⁻¹), so that figure is the real part."]}, "run_times": ["melt and quench on a learned NEP in LAMMPS, and an anneal on PET-MAD-S 1.6, 6 runs (100 atoms): 692 to 911 s each on 4 vCPUs (Intel Xeon).", "r²SCAN+rVV10 relaxation in our DFT code, 6 runs (100 atoms): 95 to 320 s each on 8 vCPUs (Intel Xeon).", "r²SCAN optical spectrum and HSE06 levels in our DFT code, 6 runs (100 atoms): 210 to 356 s each on 16 vCPUs (Intel Xeon)."]}